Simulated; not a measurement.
{"series": "Ti(CH3NCH2)(N(CH3)2)2(Cp)* (Cp is cyclopentadienyl, C5H5), on the clean faces of conductors", "what_changes": "the face", "about": "These values are gathered from the members' own records, and the series may have further members that aren't given here. A pair of members is compared in the methods that have both. The methods disagree on it if two put it in opposite orders, each by more than any stated margin, and it's otherwise too close to tell if one is within that margin. Signs are counted likewise. A percentage is null where the mean size is within the margin. Agreement between methods doesn't show that they're right.", "quantities": [{"quantity": "the energy of Ti(solid) + 11 CH4(g) + 3 NH3(g) → Ti(CH3NCH2)(N(CH3)2)2(Cp)* + 15.5 H2(g), in eV", "methods_and_checks": ["Plane-wave PAW DFT. rev-vdW-DF2 made the structures and vibrations, from starts that learned potentials proposed, and r²SCAN+rVV10, optB88-vdW and RPBE are single points on those structures. optB88-vdW is close kin to rev-vdW-DF2, so their agreement shows little, and RPBE has no dispersion, so it binds large fragments too weakly. A star marks what is adsorbed. Each fragment is alone in its cell on a clean face, where a film that grows is crowded and rough. Energies are electronic, with no zero-point energy unless they say so. Against 9 binding energies of H, O and small molecules on Ru, Rh and Ir, derived from measurements, the mean absolute error was 0.33 eV (29% of the mean size) in rev-vdW-DF2, 0.49 (43%) in r²SCAN+rVV10, 0.33 (29%) in optB88-vdW and 0.29 (25%) in RPBE. In rev-vdW-DF2, all of them were too strong. RPBE's error is mostly that of NH₃ and two alkanes, which it binds too weakly or not at all. In rev-vdW-DF2, 7 differences between them of over 0.2 eV (0.61 on average) were 25% off, and 100% had the right sign. So rev-vdW-DF2 missed our pass mark (0.2 eV and 25%, with differences under 50% off and 85% right in sign). Trends between faces are barely tested. No measured case had a halogen, a precursor or a large ligand, or was on Mo or a compound. In all 26 whole reactions that were checked against tabulated enthalpies (of metal halides, carbonyls and RuO₄), all four methods put the way from the gaseous precursor to the film too far uphill, by a mean 1.6 to 1.9 eV a molecule (47% to 57% of the mean size). Their spread doesn't show this error, and how it's shared among the steps is unknown."], "members": [{"member": "Al₃Ti(110)", "note": "It has a moment in r²SCAN+rVV10 that differs from rev-vdW-DF2's by over 2 μB, so that energy may include the slab's own magnetism.", "rev-vdW-DF2": 8.79, "r²SCAN+rVV10": 9.94, "optB88-vdW": 8.31, "RPBE": 13.43}, {"member": "C49-TiSi₂(021)", "rev-vdW-DF2": 8.24, "r²SCAN+rVV10": 9.35, "optB88-vdW": 7.84, "RPBE": 12.7}, {"member": "C54-TiSi₂(111)", "rev-vdW-DF2": 8.54, "r²SCAN+rVV10": 9.8, "optB88-vdW": 8.09, "RPBE": 12.75}, {"member": "C54-TiSi₂(131)", "note": "It is 0.48 eV higher in rev-vdW-DF2 in the lowest pose found with no bond past the usual limit.", "rev-vdW-DF2": 7.07, "r²SCAN+rVV10": 8.31, "optB88-vdW": 6.74, "RPBE": 12.36}, {"member": "TiN(100)", "rev-vdW-DF2": 7.93, "r²SCAN+rVV10": 8.72, "optB88-vdW": 7.32, "RPBE": 13.36}, {"member": "TiSi(210)", "note": "In DFT 1 of its 5 starts didn't stay whole, and the lowest of those became Ti(CH3NCH2)(N(CH3)2)(Cp)* + N(CH3)2*, so this minimum may be a high and short-lived one, whose energy is no guide to how strongly the face binds it.", "rev-vdW-DF2": 8.46, "r²SCAN+rVV10": 9.73, "optB88-vdW": 8.06, "RPBE": 13.49}, {"member": "γ-TiAl(110)", "rev-vdW-DF2": 8.68, "r²SCAN+rVV10": 9.94, "optB88-vdW": 8.22, "RPBE": 13.1}], "agreement": {"margin": 0.05, "all methods but RPBE": {"on_each_member's_sign": {"agree": 7, "disagree": 0}, "on_each_pair's_order": {"agree": 19, "disagree": 0, "too_close_to_tell": 2}}, "all methods": {"on_each_member's_sign": {"agree": 7, "disagree": 0}, "on_each_pair's_order": {"agree": 13, "disagree": 6, "too_close_to_tell": 2}}, "r²SCAN+rVV10 against rev-vdW-DF2": {"on_each_member's_sign": {"agree": 7, "disagree": 0}, "on_each_pair's_order": {"agree": 20, "disagree": 0, "too_close_to_tell": 1}, "mean_difference": 1.15, "mean_absolute_difference_as_percent_of_the_mean_size": 14.0, "mean_absolute_difference_in_changes_between_members_as_percent_of_their_mean_size": 26.6}, "optB88-vdW against rev-vdW-DF2": {"on_each_member's_sign": {"agree": 7, "disagree": 0}, "on_each_pair's_order": {"agree": 20, "disagree": 0, "too_close_to_tell": 1}, "mean_difference": -0.447, "mean_absolute_difference_as_percent_of_the_mean_size": 5.4, "mean_absolute_difference_in_changes_between_members_as_percent_of_their_mean_size": 15.2}, "RPBE against rev-vdW-DF2": {"on_each_member's_sign": {"agree": 7, "disagree": 0}, "on_each_pair's_order": {"agree": 14, "disagree": 6, "too_close_to_tell": 1}, "mean_difference": 4.78, "mean_absolute_difference_as_percent_of_the_mean_size": 58.0, "mean_absolute_difference_in_changes_between_members_as_percent_of_their_mean_size": 85.8}}}]}